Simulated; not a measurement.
{"formula": "Ag2InSn", "space_group": "P4/mmm", "property": "relaxed structure and formation energy", "method": {"name": "r²SCAN", "program": "dft", "known_error": "On alloys and other crystals with few anions or none in our tests, it missed measured formation enthalpies by 0.05 eV per atom and volumes by 1.5% on average. Its competing phases and elements may have used any of our builds. Put on one zero, their energies agreed within 0.13 meV per atom in nine of ten, but about one magnetic run in fifty ended in another state."}, "notes": ["A learned potential took the relaxation's first steps, and DFT finished it. No distortion of lower symmetry was looked for, except any that an order of spins or orbitals brings, so the crystal may be unstable against one.", "The values with spin–orbit coupling rest on a further run, with no atom moved. All the others leave it out.", "The hull is built from a list of measured and predicted phases of these elements, in the same method. Most of those were relaxed by a learned potential and then loosely by DFT, which in a few left the potential's cell as it was.", "In our tests the cohesive energies of 22 transition metals missed by 0.4 eV per atom on average, and a compound carries its elements' errors in proportion.", "The states at the Fermi level are averaged over about 0.1 eV.", "The formation energy is relative to fcc Ag, tetragonal In and grey Sn.", "r²SCAN puts grey tin, the reference for Sn, about 0.1 eV per atom too far below white tin, the metal (against the real difference in Mehl et al., arXiv:2010.07168). So a metal's formation energy can be about 0.1 eV too high for each Sn atom, as our fit to measured intermetallics also finds, with a wide scatter. That changes its energy above the hull only where elemental Sn is a competing phase."], "structure": {"cell": {"a": 4.395, "c": 4.362}, "sites": [["Ag", "2e", 0, 0.5, 0.5], ["In", "1a", 0, 0, 0], ["Sn", "1c", 0.5, 0.5, 0]], "relaxed_in": "r²SCAN", "before_relaxation": {"source": "a calculated one from the Alexandria database", "space_group": "P4/mmm", "cell": {"a": 4.493, "c": 4.322}, "sites": [["Ag", "2e", 0, 0.5, 0.5], ["In", "1a", 0, 0, 0], ["Sn", "1c", 0.5, 0.5, 0]]}}, "values": {"formation_energy_eV_per_atom": 0.091, "energy_above_hull_meV_per_atom": 134, "cohesive_energy_eV_per_atom": 2.76, "band_gap_eV": 0.0, "states_at_fermi_level_per_eV_per_atom": 0.32, "unenhanced_sommerfeld_coefficient_mJ_per_K2_per_mol_of_atoms": 0.75, "density_g_per_cm3": 8.85, "volume_Å3_per_atom": 21.07, "magnetic_order": "none", "formation_energy_with_spin_orbit_eV_per_atom": 0.093, "band_gap_with_spin_orbit_eV": 0.0, "states_at_fermi_level_with_spin_orbit_per_eV_per_atom": 0.31, "dimensions_of_bonding": 3, "is_polar": false, "nearest_neighbours_Å": {"Ag–In": 3.1, "Ag–Sn": 3.1}, "neighbours": {"Ag": "4 In at 3.10 Å, 4 Sn at 3.10 Å and 4 Ag at 3.11 Å [cuboctahedron]", "In": "8 Ag at 3.10 Å and 4 Sn at 3.11 Å [cuboctahedron]", "Sn": "8 Ag at 3.10 Å and 4 In at 3.11 Å [cuboctahedron]"}, "lowest_mixture_of_other_formulas": [{"formula": "Ag3In", "space_group": "Pmmn", "share_of_atoms": 0.6, "formation_energy_eV_per_atom": -0.054, "structure_is_by_analogy": true}, {"formula": "Sn", "share_of_atoms": 0.25}, {"formula": "AgIn2", "space_group": "Fm-3m", "share_of_atoms": 0.15, "formation_energy_eV_per_atom": -0.066, "structure_is_by_analogy": true}], "energy_above_that_mixture_meV_per_atom": 134}, "notes_on_the_results": {"notes": ["Another structure of this formula, one from Alexandria in space group Amm2, lies 38 meV per atom below the crystal. That structure has a formation energy of 0.053 eV per atom and 21.7 Å³ per atom, and is listed with 4 atoms in its primitive cell. On its own mesh of k-points, that structure's gap is zero in r²SCAN.", "The AgIn₂ in the mixture lies 19 meV per atom below a measured form, which is in space group I4/mcm (COD 1509415).", "No lower state came from starting with parallel spins."]}, "run_times": {"relaxation_and_ground_state": ["The learned potential PET-MAD, first guess at the structure, which DFT may not use (4 atoms): 16 s on 4 vCPUs (Intel Xeon).", "r²SCAN single point, 4 runs (4 atoms): from 8 s (108 k-points, spin-polarised) to 15 s (360 k-points, spin-polarised, light settings) on 4 vCPUs (Intel Xeon), summing to 42 s.", "r²SCAN relaxation (4 atoms, 432 k-points, 5 steps): 12 s on 4 vCPUs (Intel Xeon).", "r²SCAN relaxation (4 atoms, 2,420 k-points, 6 steps): 13 s on 16 vCPUs (Intel Xeon).", "r²SCAN single point with band energies (4 atoms, 588 k-points, bands at 249 k-points): 13 s on 4 vCPUs (Intel Xeon).", "r²SCAN single point with density of states (4 atoms, 13×13×13 k-mesh): 18 s on 4 vCPUs (Intel Xeon).", "r²SCAN+SOC single point with density of states (4 atoms, 13×13×13 k-mesh): 22 s on 16 vCPUs (Intel Xeon).", "Together these used 16 vCPU-minutes."]}}